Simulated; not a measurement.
{"formula": "BaAg6Zn2", "space_group": "P4/mmm", "property": "electric field gradients and quadrupole couplings", "method": {"name": "r²SCAN", "program": "dft", "known_error": "In our tests on 74 crystals, 83 quadrupole couplings of various elements lay typically 10% from the measured ones, and within 25% four times in five, though small ones can be far off."}, "notes": ["The gradients are for atoms at rest. Vzz is the tensor's principal value of largest size. A coupling is the size of eQVzz/h, for the isotope's tabulated quadrupole moment Q (Stone, IAEA, INDC(NDS)-0833, 2021). A site's number counts its element's sites in the structure's order."], "caution": "Some of these results are doubtful; see the notes after them.", "values": {"sites": {"Ba": {"Vzz_1e21_V_per_m2": -2.22, "asymmetry": 0.0, "isotope": "137Ba", "quadrupole_coupling_size_MHz": 12.6, "highest_NQR_line_MHz": 6.32}, "Ag1": {"Vzz_1e21_V_per_m2": 1.43, "asymmetry": 0.0}, "Ag2": {"Vzz_1e21_V_per_m2": -0.52, "asymmetry": 0.0}, "Ag3": {"Vzz_1e21_V_per_m2": -4.01, "asymmetry": 0.39}, "Zn": {"Vzz_1e21_V_per_m2": -2.09, "asymmetry": 0.0, "Vzz_axis": "along c (along its bonds to Ag and Zn)", "isotope": "67Zn", "quadrupole_coupling_size_MHz": 6.15, "highest_NQR_line_MHz": 1.85}}}, "structure": {"cell": {"a": 4.687, "c": 8.472}, "sites": [["Ba", "1a", 0, 0, 0], ["Ag", "1b", 0, 0, 0.5], ["Ag", "1d", 0.5, 0.5, 0.5], ["Ag", "4i", 0, 0.5, 0.312], ["Zn", "2h", 0.5, 0.5, 0.1575]], "relaxed_in": "r²SCAN", "starting_structure": "a calculated one from the Alexandria database"}, "ground_state": {"method": "r²SCAN", "program": "dft", "energy_above_hull_meV_per_atom": 60, "magnetic_order": "none"}, "notes_on_the_results": {"notes": ["At Ba, Ag1, Ag2 and Ag3, a coarser mesh of k-points may change the gradient by up to a quarter, or by 0.04 × 10²¹ V/m² where it is small."]}, "run_times": {"this_property": ["r²SCAN single point with electric field gradients (9 atoms, 2,250 k-points): 19 s on 16 vCPUs (AMD EPYC).", "r²SCAN single point with electric field gradients (9 atoms, 980 k-points): 36 s on 4 vCPUs (AMD EPYC).", "Together these used 7.5 vCPU-minutes."]}}